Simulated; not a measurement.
{"formula": "Hf2ZrIrAu2Ga3", "space_group": "Amm2", "property": "orbital make-up of the electronic states", "method": {"name": "r²SCAN, with Löwdin's projections of the states", "program": "our DFT code", "known_error": "In our tests on 61 crystals, our DFT code and VASP agreed within 0.05 eV on a centre and 1 point on a share nine times in ten, but another choice of orbitals often changes a share by 10 to 60% of itself, and typically moves a centre by 0.1 eV, or by 0.3 for an early metal's d and 0.7 for a metal's p."}, "notes": ["Our DFT code projects the states on free atoms' orbitals, made orthogonal by Löwdin's method, and our own script averages over energy, so counts and shares are approximate.", "A shell's centre is the mean energy of the middle 80% of its filled states, over all its element's atoms, and its marks are the means around their 10% and 90% points. Its count includes its share of the bonds, so a formally empty shell has one too.", "Energies are from the Fermi level, and states are counted down to −12 eV, or −17 for Hf 5d, Zr 4d, Ga 4s and Ga 4p. A shell may have gaps between its marks, so its centre is a mean and needn't be a level. Weight in a distant band can pull a mark far out, and the centre too.", "Densities of states are of both spins, and are converged to about 5%, except beside narrow peaks and in dips. Those at the Fermi level are averaged over about 0.1 eV, so beside a steep edge they take in its tail.", "The rest of the states lies in shells that aren't named, such as most elements' outer s, or in no orbital, as between the atoms. Most metals' empty p shells aren't projected on, so their neighbours' counts and shares take in part of that weight.", "These states are calculated without spin–orbit coupling, which would split Au 5d, Hf 5d and Ir 5d."], "structure": {"cell": {"a": 4.018, "b": 11.807, "c": 6.767}, "sites": [["Hf", "4d", 0, 0.2014, 0], ["Zr", "2a", 0, 0, 0.3928], ["Ir", "2a", 0, 0, 0.8027], ["Au", "4e", 0.5, 0.1688, 0.2977], ["Ga", "2b", 0.5, 0, 0.0459], ["Ga", "4e", 0.5, 0.1216, 0.675]], "relaxed_in": "r²SCAN", "starting_structure": "a calculated one from the Open Quantum Materials Database"}, "values": {"filled_shells": {"Hf 5d": {"electrons_per_atom": 2.9, "centre_eV": -2.57, "lower_mark_eV": -6.6, "upper_mark_eV": -0.3}, "Zr 4d": {"electrons_per_atom": 3.0, "centre_eV": -2.3, "lower_mark_eV": -6.4, "upper_mark_eV": -0.3}, "Ir 5d": {"electrons_per_atom": 8.0, "centre_eV": -3.21, "lower_mark_eV": -4.9, "upper_mark_eV": -1.5}, "Au 5d": {"electrons_per_atom": 9.4, "centre_eV": -5.74, "lower_mark_eV": -6.6, "upper_mark_eV": -4.4}, "Ga 4s": {"electrons_per_atom": 1.1, "centre_eV": -7.09, "lower_mark_eV": -9.7, "upper_mark_eV": -2.4}, "Ga 4p": {"electrons_per_atom": 2.5, "centre_eV": -3.38, "lower_mark_eV": -7.3, "upper_mark_eV": -0.6}}, "states_at_the_fermi_level_per_eV_per_atom": 0.35, "mean_states_per_eV_per_atom_in_ranges_from_the_fermi_level": {"−1.5 to 0 eV": 0.64, "−0.3 to 0 eV": 0.47, "0 to 0.3 eV": 0.38, "0 to 1.5 eV": 0.41}, "shares_at_the_fermi_level_percent": {"Hf 5d": 37, "Zr 4d": 20, "Ga 4p": 18, "Ir 5d": 9, "Au 5d": 6, "Ga 4s": 1, "the rest": 9}, "states_at_the_fermi_level_per_eV_per_atom_of_its_element": {"Hf 5d": 0.58, "Zr 4d": 0.65, "Ir 5d": 0.28, "Au 5d": 0.092, "Ga 4s": 0.009, "Ga 4p": 0.19}}, "ground_state": {"method": "r²SCAN", "program": "our DFT code", "energy_above_hull_meV_per_atom": 17, "magnetic_order": "none"}, "notes_on_the_results": {"notes": ["Within 1.5 eV of the Fermi level the density of states, per eV and atom and averaged over about 0.1 eV, is highest (0.87) at +1.45 eV. Within 1.5 eV of the Fermi level it is lowest (0.13) at +0.65 eV."]}, "run_times": {"this_property": ["Our DFT code, r²SCAN single point with density of states (9 atoms, 324 k-points, 1,936-point k-mesh for the density of states): 54 s on 16 vCPUs (AMD EPYC)."]}}